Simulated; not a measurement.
{"formula": "YBiS3", "space_group": "P2_1/m", "property": "spin–orbit splittings at the band edges", "method": {"name": "r²SCAN with spin–orbit coupling", "program": "dft", "known_error": "In our tests on 11 semiconductors with no atom heavier than tellurium, r²SCAN's split-off energies were typically 5% under the measured ones (in Carrier and Wei, arXiv:cond-mat/0403409), while its gaps are usually too narrow, and its spin splittings have had only one test against measurement (Sakano et al., arXiv:1205.3005)."}, "notes": ["The bands, and so the gap, were made self-consistent with spin–orbit coupling, with no atom moved.", "The crystal has an inversion, which with time reversal keeps every level twofold, so no band's spins are split.", "Coordinates of k are in the reciprocal axes of the conventional cell.", "The remaining notes are on the crystal's structure and ground state.", "Without spin–orbit coupling, the gap in r²SCAN+rVV10 of a compound of Pb, Bi or Po can be far wider than the real one, as it is in PbTe and Bi₂Te₃.", "With spin–orbit coupling a gap in r²SCAN+rVV10 is usually too narrow, so it needn't be nearer the real one than the gap without."], "structure": {"cell": {"a": 7.118, "b": 3.995, "c": 9.071, "beta": 90.48}, "sites": [["Y", "2e", 0.0751, 0.25, 0.1959], ["Bi", "2e", 0.4149, 0.25, 0.8017], ["S", "2e", 0.096, 0.25, 0.6577], ["S", "2e", 0.4174, 0.25, 0.3399], ["S", "2e", 0.7824, 0.25, 0.9899]], "relaxed_in": "r²SCAN+rVV10", "starting_structure": "a calculated one from the Alexandria database"}, "values": {"r²SCAN_gap_without_the_coupling_eV": 1.85, "r²SCAN_gap_with_the_coupling_eV": 1.52, "valence_top_at": "zone-boundary point k = (0.5, 0, 0)", "conduction_bottom_at": "near k = (0, 0.05, 0.5)", "valence_spin_splitting_meV": 0, "valence_spin_splitting_coefficient_α_eV_Å": 0, "conduction_spin_splitting_meV": 0, "conduction_spin_splitting_coefficient_α_eV_Å": 0}, "ground_state": {"method": "r²SCAN+rVV10", "program": "dft", "energy_above_hull_meV_per_atom": 53, "magnetic_order": "none"}, "notes_on_the_results": {"notes": ["Without the coupling, neither edge is a threefold level that lies clear of the other bands, so no split-off energy is given."]}, "run_times": {"this_property": ["r²SCAN single point, 2 runs (10 atoms): 6 s (40 k-points) and 15 s (144 k-points) on 4 vCPUs (AMD EPYC).", "r²SCAN single point with band energies (10 atoms, 40 k-points, bands at 96 k-points): 7 s on 16 vCPUs (AMD EPYC).", "r²SCAN single point with band energies (10 atoms, 40 k-points, bands at 27 k-points): 10 s on 4 vCPUs (AMD EPYC).", "r²SCAN+SOC single point with band energies (10 atoms, 40 k-points, with a search for the band edges over many further k-points): 12 s on 16 vCPUs (AMD EPYC).", "Together these used 7.1 vCPU-minutes."]}}